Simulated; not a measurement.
{"formula": "Sr2Pd3Al9", "space_group": "C2/c", "property": "relaxed structure and formation energy", "method": {"name": "r²SCAN", "program": "dft", "known_error": "On alloys and other crystals with few anions or none in our tests, it missed measured formation enthalpies by 0.05 eV per atom and volumes by 1.5% on average. Its competing phases and elements may have used any of our builds. Put on one zero, their energies agreed within 0.13 meV per atom in nine of ten, but about one magnetic run in fifty ended in another state."}, "notes": ["A learned potential took the relaxation's first steps, and DFT finished it. No distortion of lower symmetry was looked for, except any that an order of spins or orbitals brings, so the crystal may be unstable against one.", "The hull is built from a list of measured and predicted phases of these elements, in the same method. Most of those were relaxed by a learned potential and then loosely by DFT, which in a few left the potential's cell as it was.", "In our tests the cohesive energies of 22 transition metals missed by 0.4 eV per atom on average, and a compound carries its elements' errors in proportion.", "The states at the Fermi level are averaged over about 0.1 eV.", "A label such as Pd1 counts that element's sites, in the structure's order.", "The formation energy is relative to fcc Sr (ferromagnetic in r²SCAN, unlike the real metal; the moments lower that metal by about 8 meV per Sr atom), fcc Pd (ferromagnetic in r²SCAN, unlike the real metal; the moments lower that metal by about 10 meV per Pd atom) and fcc Al.", "Our list of phases has no other structure of this formula, so none was compared."], "values": {"formation_energy_eV_per_atom": -0.598, "energy_above_hull_meV_per_atom": 3, "cohesive_energy_eV_per_atom": 4.04, "band_gap_eV": 0.0, "states_at_fermi_level_per_eV_per_atom": 0.18, "unenhanced_sommerfeld_coefficient_mJ_per_K2_per_mol_of_atoms": 0.42, "density_g_per_cm3": 4.86, "volume_Å3_per_atom": 17.99, "magnetic_order": "none", "dimensions_of_bonding": 3, "is_polar": false, "nearest_neighbours_Å": {"Pd–Al": 2.63, "Sr–Al": 3.12}, "neighbours": {"Sr": "11 Al at 3.12 to 3.25 Å and 6 Pd at 3.50 to 3.55 Å", "Pd1 and Pd2": "8 Al at 2.63 to 2.68 Å and 4 Sr at 3.50 to 3.55 Å", "Al1": "2 Pd at 2.64 Å, 6 Al (2 at 2.69, 2 at 2.82 and 2 at 2.99 Å) and 2 Sr at 3.21 Å", "Al2 and Al5": "3 Pd at 2.64 to 2.68 Å, 5 Al at 2.79 to 3.00 Å and 3 Sr at 3.12 to 3.14 Å", "Al3": "3 Pd (1 at 2.64 and 2 at 2.65 Å), 8 Al at 2.71 to 3.31 Å and 2 Sr at 3.23 and 3.24 Å", "Al4": "2 Pd at 2.63 and 2.66 Å, 8 Al at 2.69 to 3.31 Å and 2 Sr at 3.18 and 3.25 Å [distorted icosahedron]"}, "lowest_mixture_of_other_formulas": [{"formula": "SrPd2Al5", "space_group": "Immm", "share_of_atoms": 0.857, "formation_energy_eV_per_atom": -0.655, "structure_is_from": "OQMD"}, {"formula": "SrAl4", "space_group": "I4/mmm", "share_of_atoms": 0.089, "formation_energy_eV_per_atom": -0.26, "structure_is_from": "the Materials Project"}, {"formula": "SrAl2", "space_group": "Imma", "share_of_atoms": 0.054, "formation_energy_eV_per_atom": -0.3, "structure_is_from": "the Materials Project"}], "energy_above_that_mixture_meV_per_atom": 3}, "structure": {"cell": {"a": 13.449, "b": 7.707, "c": 10.714, "beta": 114.91}, "sites": [["Sr", "8f", 0.1686, 0.0834, 0.2493], ["Pd", "4c", 0.25, 0.25, 0], ["Pd", "8f", 0.0849, 0.2442, 0.5004], ["Al", "4e", 0, 0.3783, 0.25], ["Al", "8f", 0.0595, 0.088, 0.9264], ["Al", "8f", 0.0978, 0.4167, 0.0472], ["Al", "8f", 0.1001, 0.3209, 0.7472], ["Al", "8f", 0.2231, 0.4194, 0.4298]], "relaxed_in": "r²SCAN", "before_relaxation": {"source": "a calculated one from the Alexandria database", "space_group": "C2/c", "cell": {"a": 13.512, "b": 7.75, "c": 10.772, "beta": 114.84}, "sites": [["Sr", "8f", 0.1681, 0.0833, 0.2495], ["Pd", "4c", 0.25, 0.25, 0], ["Pd", "8f", 0.0848, 0.2449, 0.5003], ["Al", "4e", 0, 0.3784, 0.25], ["Al", "8f", 0.0593, 0.0877, 0.9267], ["Al", "8f", 0.0992, 0.4167, 0.0511], ["Al", "8f", 0.1006, 0.3194, 0.7477], ["Al", "8f", 0.2234, 0.4189, 0.4289]]}}, "notes_on_the_results": {"notes": ["The relaxed crystal is itself among the listed phases, one from Alexandria.", "No moments survive from a start with parallel spins."]}, "run_times": {"relaxation_and_ground_state": ["The learned potential PET-MAD, first guess at the structure, which DFT may not use (28 atoms): 12 s on 4 vCPUs (AMD EPYC).", "r²SCAN single point, 4 runs (28 atoms): from 8 s (18 k-points, spin-polarised) to 46 s (196 k-points) on 16 vCPUs, summing to 77 s.", "r²SCAN relaxation (28 atoms, 100 k-points, 5 steps): 47 s on 16 vCPUs (Intel Xeon).", "r²SCAN single point with band energies (28 atoms, 100 k-points, bands at 158 k-points): 26 s on 16 vCPUs (AMD EPYC).", "Together these used 41 vCPU-minutes."]}}